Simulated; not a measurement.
{"formula": "V2Fe5", "space_group": "I4/mmm", "property": "relaxed structure and formation energy", "method": {"name": "r²SCAN", "program": "dft", "known_error": "On magnetic metals in our tests, it missed measured formation enthalpies by 0.08 eV per atom and volumes by 2% on average. Its competing phases and elements may have used any of our builds. Put on one zero, their energies agreed within 0.13 meV per atom in nine of ten, but about one magnetic run in fifty ended in another state."}, "notes": ["A learned potential took the relaxation's first steps, and DFT finished it. No distortion of lower symmetry was looked for, except any that an order of spins or orbitals brings, so the crystal may be unstable against one.", "The hull is built from a list of measured and predicted phases of these elements, in the same method. Most of those were relaxed by a learned potential and then loosely by DFT, which in a few left the potential's cell as it was.", "In our tests the cohesive energies of 22 transition metals missed by 0.4 eV per atom on average, and a compound carries its elements' errors in proportion.", "The states at the Fermi level are averaged over about 0.1 eV.", "A label such as Fe1 counts that element's sites, in the structure's order.", "The formation energy is relative to bcc V and ferromagnetic bcc Fe.", "Our list of phases has no other structure of this formula, so none was compared.", "r²SCAN puts the magnetic metals Cr, Fe and Co too low in energy beside many of their compounds, so one that has been made can seem unstable, most of all where that element is among its competing phases. In our tests, the formation energies of CoSb, Co₂P, Zr₂Co, HfCo₂, FeGe, FeSi and Cr₃Si lay about 0.1 to 0.2 eV per atom above measured ones, but those of Pt's alloys with Cr or Fe (CrPt₃, FePt, FePt₃ and Fe₃Pt) lay about as far below.", "r²SCAN can give a metal moments that are too large, or that the real one lacks, and can choose the wrong order."], "structure": {"cell": {"a": 2.918, "c": 19.906}, "sites": [["V", "4e", 0, 0, 0.2892], ["Fe", "2a", 0, 0, 0], ["Fe", "4e", 0, 0, 0.1416], ["Fe", "4e", 0, 0, 0.4306]], "relaxed_in": "r²SCAN", "before_relaxation": {"source": "a calculated one from the Alexandria database", "space_group": "I4/mmm", "cell": {"a": 2.894, "c": 19.84}, "sites": [["V", "4e", 0, 0, 0.2899], ["Fe", "2a", 0, 0, 0], ["Fe", "4e", 0, 0, 0.1421], ["Fe", "4e", 0, 0, 0.4299]]}}, "values": {"formation_energy_eV_per_atom": -0.069, "energy_above_hull_meV_per_atom": 51, "cohesive_energy_eV_per_atom": 4.74, "band_gap_eV": 0.0, "states_at_fermi_level_per_eV_per_atom": 0.59, "unenhanced_sommerfeld_coefficient_mJ_per_K2_per_mol_of_atoms": 1.4, "density_g_per_cm3": 7.47, "volume_Å3_per_atom": 12.11, "magnetic_order": "antiferromagnetic", "kind_of_order_is_decided_in_this_method": true, "net_moment_μB_per_formula_unit": 0.0, "dimensions_of_bonding": 3, "is_polar": false, "nearest_neighbours_Å": {"Fe–Fe": 2.48, "V–Fe": 2.48}, "neighbours": {"V": "6 Fe (4 at 2.48, 1 at 2.81 and 1 at 2.94 Å) and 8 V (4 at 2.59 and 4 at 2.92 Å)", "Fe1": "14 Fe (8 at 2.48, 2 at 2.82 and 4 at 2.92 Å)", "Fe2": "5 V (4 at 2.48 and 1 at 2.94 Å) and 9 Fe (4 at 2.51, 1 at 2.82 and 4 at 2.92 Å)", "Fe3": "13 Fe at 2.48 to 2.92 Å and 1 V at 2.81 Å"}, "lowest_mixture_of_other_formulas": [{"formula": "VFe3", "space_group": "Immm", "share_of_atoms": 0.571, "formation_energy_eV_per_atom": -0.115, "structure_is_from": "our own calculations"}, {"formula": "VFe2", "space_group": "I4/mmm", "share_of_atoms": 0.429, "formation_energy_eV_per_atom": -0.127, "structure_is_by_analogy": true}], "energy_above_that_mixture_meV_per_atom": 51}, "notes_on_the_results": {"notes": ["The relaxed crystal is itself among the listed phases, one from Alexandria."]}, "run_times": {"relaxation_and_ground_state": ["The learned potential PET-OMat, first guess at the structure, which DFT may not use (7 atoms): 8 s on 4 vCPUs (AMD EPYC).", "r²SCAN single point, 6 runs (7 atoms, spin-polarised): from 21 s (128 k-points) to 42 s (324 k-points, light settings) on 4 vCPUs (AMD EPYC), summing to 3.1 min.", "r²SCAN relaxation, 3 runs (spin-polarised): from 13 s (7 atoms, 484 k-points, 6 steps) to 25 s (14 atoms, 270 k-points, 7 steps) on 16 vCPUs (AMD EPYC), summing to 55 s.", "r²SCAN single point, 23 runs: from 7 s (7 atoms, 400 k-points, light settings) to 56 s (14 atoms, 200 k-points, spin-polarised, light settings) on 4 vCPUs (AMD EPYC), summing to 7.9 min.", "r²SCAN single point, 6 runs (14 atoms, spin-polarised): from 7 s (196 k-points, light settings) to 18 s (576 k-points) on 16 vCPUs (AMD EPYC), summing to 62 s.", "r²SCAN single point with band energies (14 atoms, 576 k-points, bands at 155 k-points, spin-polarised): 30 s on 16 vCPUs (AMD EPYC).", "Together these used 84 vCPU-minutes."]}}